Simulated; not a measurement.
{"formula": "Mn2SnF8", "space_group": "C2/m", "property": "electronic permittivity and Born charges", "method": {"name": "HSE06 perturbation theory, with the ions held, on the structure from r²SCAN+U (U = 1.7 eV on Mn), in its magnetic order and averaged over that order's domains", "program": "dft", "known_error": "In our tests of HSE06 on 15 magnetic insulators, beside four in which it gave no value or didn't finish, the electronic permittivity was typically 6% from the measured one, and no crystal's mean error was much over 10%, except in two compounds of Eu, whose values were 20 and 51% too high."}, "notes": ["The indices and the reflectance, at normal incidence, hold well below the gap and above the vibrations, and the polarisability is by Clausius and Mossotti's relation. A single permittivity is a mean over directions, and the single index and the reflectance follow from the mean electronic permittivity. The principal indices are listed lowest first, and the birefringence is their spread.", "Tensors have x along a and y in the plane of a and b, and a Born tensor is that of the atom at its site's listed position, with a row for each direction of the field. An element's sites are numbered in the structure's order.", "The structure's stability wasn't tested in HSE06.", "The values leave out spin–orbit coupling.", "The remaining notes are on the crystal's structure and ground state.", "In our tests on five chlorides and bromides, the gap in r²SCAN with a U was up to 1.5 eV too narrow. We have tested no fluoride, whose gap may be several eV too narrow.", "r²SCAN+U can choose the wrong magnetic order, or give one to a crystal that really has none."], "values": {"electronic_permittivity": 2.33, "refractive_index": 1.53, "principal_refractive_indices": [1.511, 1.528, 1.537], "birefringence": 0.026, "reflectance_below_the_gap": 0.043, "electronic_polarisability_Å3_per_formula_unit": 10.2, "electronic_permittivity_tensor": [[2.36, 0, -0.02], [0, 2.33, 0], [-0.02, 0, 2.29]], "born_charges_e": [{"site": "Mn", "mean": 2.45, "tensor": [[2.56, 0, -0.05], [0, 2.41, 0], [-0.16, 0, 2.38]]}, {"site": "Sn", "mean": 3.93, "tensor": [[3.95, 0, -0.1], [0, 3.97, 0], [0.11, 0, 3.88]]}, {"site": "F1", "mean": -1.07, "tensor": [[-1.56, 0, 0.34], [0, -0.67, 0], [0.35, 0, -0.97]]}, {"site": "F2", "mean": -1.16, "tensor": [[-1.26, 0, 0.13], [0, -0.74, 0], [0.19, 0, -1.48]]}, {"site": "F3", "mean": -1.1, "tensor": [[-0.86, -0.19, -0.18], [-0.19, -1.5, -0.29], [-0.22, -0.24, -0.94]]}]}, "structure": {"cell": {"a": 9.193, "b": 7.054, "c": 4.43, "beta": 104.09}, "sites": [["Mn", "4i", 0.3584, 0, 0.6703], ["Sn", "2a", 0, 0, 0], ["F", "4i", 0.1388, 0, 0.7296], ["F", "4i", 0.4075, 0, 0.2171], ["F", "8j", 0.1289, 0.1998, 0.2443]], "relaxed_in": "r²SCAN+U (U = 1.7 eV on Mn)", "starting_structure": "a calculated one from the Alexandria database"}, "ground_state": {"method": "r²SCAN+U", "program": "dft", "energy_above_hull_meV_per_atom": 44, "magnetic_order": "antiferromagnetic"}, "run_times": {"this_property": ["HSE06 single point (22 atoms, 18 k-points, spin-polarised): 24 s on 16 vCPUs (Intel Xeon).", "HSE06 DFPT permittivity and Born charges with their ground state (22 atoms, 18 k-points, further k-points of its own for the field's response, spin-polarised): 8.2 min on 32 vCPUs (Intel Xeon).", "Together these used 4.5 vCPU-hours."]}}